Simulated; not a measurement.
{"formula": "LaMg2Ga", "space_group": "Cmcm", "property": "optical response and colour of a metal", "method": {"name": "r²SCAN", "program": "dft", "known_error": "In our tests on 21 metals, its reflectance near 633 nm missed the measured one by 4 percentage points in the median, but by 19 to 28 in copper, TiN and AuAl₂, and in an earlier test by 38 in VN."}, "notes": ["The spectrum is that of independent particles, without local fields or spin–orbit coupling. The free electrons' damping isn't calculated, but taken as 0.1 eV. The transitions between bands are smeared by 0.1 eV, and their lifetimes, which would smooth peaks and dips, are left out.", "A reflectance is a flat surface's at normal incidence, and the colour is that of its mirror reflection in daylight. They and ε are means over polarisations. The film is free-standing and has that mean ε, and the sunlight is AM1.5G. The sphere is far smaller than the wavelength, and a value for a range is a mean over photon energy.", "r²SCAN misplaces the f levels of La, so the transitions from or to them are unreliable.", "The lowest plasmon is taken as the first energy at which ε₁ rises through zero with an ε₂ under 2, or under 5 if that zero is sharp. The strongest peak of energy loss can lie far higher. Over 8 eV ε₁ often grazes zero, so the plasmon can be many eV wide, and another zero could have counted. Its energy hasn't been tested against measurement."], "values": {"unscreened_plasma_energy_of_free_electrons_eV": 1.95, "least_unscreened_plasma_energy_over_polarisations_eV": 1.86, "polarisation_of_plasmon_and_onset": "along a", "lowest_plasmon_eV": 11.79, "interband_onset_eV": null, "reflectance_percent": {"450 nm": 66, "550 nm": 64, "633 nm": 64, "650 nm": 65}, "permittivity_at_633_nm": {"ε1": -8.6, "ε2": 26}, "interband_ε2": {"0.5 eV": 35, "0.75 eV": 30, "1 eV": 37, "1.25 eV": 39, "1.5 eV": 46, "2 eV": 25, "3 eV": 8.7, "5 eV": 5.5}, "plasmonic_quality_−ε1/ε2_at_633_nm": 0.33, "colour_CIELAB": {"L*": 84, "a*": 0, "b*": -1, "C*": 1}, "sunlight_absorbed_by_an_opaque_piece_percent": 38, "daylight_through_a_10_nm_film_percent": 18, "width_of_hyperbolic_range_eV": 0.0, "absorption_of_a_small_sphere_in_water_um2_per_um3": {"400 to 700 nm": 15, "700 to 1350 nm": 3.0}, "mean_interband_ε2_from_800_to_2500_nm": 37}, "structure": {"cell": {"a": 4.669, "b": 11.226, "c": 7.521}, "sites": [["La", "4c", 0, 0.0756, 0.25], ["Mg", "8f", 0, 0.3597, 0.0555], ["Ga", "4c", 0, 0.7898, 0.25]], "relaxed_in": "r²SCAN", "starting_structure": "a calculated one from the Alexandria database"}, "ground_state": {"method": "r²SCAN", "program": "dft", "energy_above_hull_meV_per_atom": 48, "magnetic_order": "none"}, "notes_on_the_results": {"notes": ["The free electrons' plasma energy is 1.95 eV (2.1 along a, 1.9 along b and 1.9 along c). The plasmon is given for light polarised along a, where the crystal conducts best. That polarisation's ε₁ first rises through zero at 0.28 eV, but with an ε₂ of 74 that is too damped to count as a plasmon. The lowest zero that is sharp, or has little loss, is the plasmon at 11.79 eV.", "Up to 8 eV, the mean ε₂ of the transitions between bands has a local peak of 46 at 1.5 eV. For light polarised along a, the ε₂ of the transitions between bands is already over 1 at 0.3 eV, the lowest energy that is looked at, so no onset is given. A clear window, in which it stays under 1 just above the plasmon, is looked for only where the plasmon lies under 5 eV.", "At 633 nm, depending on the polarisation, it reflects 59% along a, 68% along b and 65% along c, a contrast of 9 points.", "The absorption of a small sphere of it in water has no strong, clear peak between 0.5 and 5 eV, but rises to 99 μm² per μm³ by 5 eV. The sphere's plasmon needs ε₁ near −3.5 and a small ε₂.", "From 3.68 eV to 3.87 eV, ε₁ is negative for one polarisation and positive for another, and that is the widest of several such stretches. But to count as hyperbolic it has to be larger in size than ε₂ in both, and no such range is 0.05 eV wide. Within that stretch it comes nearest at 3.80 eV, where ε is 0.41 + 11i along a, −1.3 + 8.7i along b and −4.4 + 4.3i along c."]}, "run_times": {"this_property": ["r²SCAN single point with independent-particle optics (8 atoms, 288 k-points, 144-point k-mesh for the optics, 125 bands, k·p interpolation between the k-points): 1.7 min on 4 vCPUs (AMD EPYC)."]}}